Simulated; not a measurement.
{"formula": "TiFeRhIn", "space_group": "F-43m", "property": "plasma frequency and Fermi velocity", "method": {"name": "r²SCAN", "program": "The DFT code and BoltzTraP2 26.3.1", "known_error": "In our tests on 28 metals, its plasma frequencies missed the measured ones by 13% in the median and were mostly too high, most of all in the magnets Fe and FeSn, at 1.7 and 2.6 times the measured."}, "notes": ["BoltzTraP2 interpolated the bands from 288 irreducible k-points. The sums over the Fermi surface are at 300 K, without spin–orbit coupling, averaged over magnetic domains. The plasma frequency is Drude's, unscreened. All electrons are taken to have one mean free path λ, which isn't calculated. Correlations that make electrons heavier are left out.", "These are the figures of the magnetic order that is given, and can change much with that order.", "The remaining notes are on the crystal's structure and ground state.", "r²SCAN puts the magnetic metals Cr, Fe and Co too low in energy beside many of their compounds, so one that has been made can seem unstable, most of all where that element is among its competing phases.", "r²SCAN can give a metal moments that are too large, or that the real one lacks, and can choose the wrong order."], "caution": "The crystal's structure or ground state is in some doubt; see the notes after the results.", "structure": {"cell": {"a": 6.235}, "sites": [["Ti", "4a", 0, 0, 0], ["Fe", "4c", 0.25, 0.25, 0.25], ["Rh", "4d", 0.75, 0.75, 0.75], ["In", "4b", 0.5, 0.5, 0.5]], "relaxed_in": "r²SCAN", "starting_structure": "a calculated one from the Open Quantum Materials Database"}, "values": {"plasma_frequency_eV": 1.71, "rms_fermi_velocity_1e5_m_per_s": 1.71, "resistivity_times_mean_free_path_1e-16_ohm_m2": 32.5}, "ground_state": {"method": "r²SCAN", "program": "dft", "energy_above_hull_meV_per_atom": 115, "magnetic_order": "antiferromagnetic"}, "notes_on_the_results": {"notes": ["On their own k-mesh, these sums have 0.58 states per eV and atom at the Fermi level.", "The remaining notes are on the crystal's structure and ground state.", "In its magnetic order, a distortion strains the crystal by up to 0.8%, which is averaged out in the structure that is given."]}, "run_times": {"this_property": ["r²SCAN single point with band energies, 5 runs (16 atoms, 864 k-points, spin-polarised): from 62 s (bands at 46 k-points) to 2.5 min (bands at 320 k-points) on 16 vCPUs (AMD EPYC), summing to 8.5 min.", "BoltzTraP2, band interpolation and Boltzmann transport, 3 runs (16 atoms, 20 bands): from 5 s (46 irreducible k-points) to 5 s (288 irreducible k-points) on 4 vCPUs (Intel Xeon), summing to 15 s.", "Together these used 2.3 vCPU-hours."]}}